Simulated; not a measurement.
{"formula": "SrZnSn", "space_group": "P6_3/mmc", "property": "band gap", "method": {"name": "HSE06, without phonons or spin–orbit coupling, but for the values that name the coupling", "program": "dft", "known_error": "In our tests HSE06 closed several narrow gaps, of up to 0.3 eV, and an optical one of 0.75 eV. A zero can also be false where the real crystal has a lower symmetry."}, "caution": "The crystal's structure or ground state is in some doubt; see the notes after the results.", "structure": {"cell": {"a": 4.605, "c": 9.217}, "sites": [["Sr", "2a", 0, 0, 0], ["Zn", "2c", "1/3", "2/3", 0.25], ["Sn", "2d", "1/3", "2/3", 0.75]], "relaxed_in": "r²SCAN", "starting_structure": "a calculated one from the Materials Project"}, "values": {"band_gap_eV": 0.0, "band_gap_with_spin_orbit_eV": 0.0}, "ground_state": {"method": "r²SCAN", "program": "dft", "energy_above_hull_meV_per_atom": 0, "band_gap_eV": 0.0, "band_gap_with_spin_orbit_eV": 0.0, "magnetic_order": "none"}, "notes_on_the_results": {"notes": ["The valence and conduction bands overlap, by at least 0.22 eV.", "When HSE06 is made self-consistent with spin–orbit coupling, any gap is still under 0.05 eV.", "The remaining notes are on the crystal's structure and ground state.", "Learned potentials relaxed some other structures of this formula and put them higher, and DFT didn't calculate them, so one may still be lower."]}, "run_times": {"this_property": ["HSE06 single point with band energies (6 atoms, 108 k-points, bands at 1 k-point): 40 s on 16 vCPUs (Intel Xeon).", "HSE06+SOC single point with band energies (6 atoms, 108 k-points, bands at 1 k-point): 97 s on 16 vCPUs (AMD EPYC).", "Together these used 37 vCPU-minutes."]}}